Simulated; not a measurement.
{"formula": "In3AlF6", "space_group": "Fmmm", "property": "elastic stiffness", "method": {"name": "r²SCAN, from the stresses under small strains with the atoms relaxed, at 0 K", "program": "dft", "known_error": "In our tests of r²SCAN on semiconductors and insulators without moments, the bulk modulus was typically 6% from the measured one (167 crystals), and the shear modulus 4%, mostly too high (57)."}, "notes": ["The remaining notes are on the crystal's structure and ground state.", "The gap of a halide in r²SCAN is typically 25 to 35% too narrow, by our tests."], "caution": "Some of these results are doubtful; see the notes after them.", "values": {"bulk_modulus_GPa": null, "shear_modulus_GPa": null, "young_modulus_GPa": null, "poisson_ratio": null, "elastically_stable": null, "elastic_constants_GPa": null, "density_g_per_cm3": 4.72}, "structure": {"cell": {"a": 7.367, "b": 8.866, "c": 10.456}, "sites": [["In", "4a", 0, 0, 0], ["In", "8f", 0.25, 0.25, 0.25], ["Al", "4b", 0, 0, 0.5], ["F", "8h", 0, 0.2957, 0], ["F", "16n", 0.1747, 0, 0.3771]], "relaxed_in": "r²SCAN", "starting_structure": "a calculated one from the Alexandria database"}, "ground_state": {"method": "r²SCAN", "program": "dft", "energy_above_hull_meV_per_atom": 110, "magnetic_order": "none"}, "notes_on_the_results": {"notes": ["A strain of about 1% moves atoms by up to 0.34 Å, and that cell ends about 4 meV per atom below the relaxed crystal. So the crystal is unstable, or only a small barrier keeps it from a lower structure, and there are no reliable elastic constants. Atoms of the site In2, counting that element's sites in the structure's order, move furthest, one of them roughly along c, under the strain ε₃ = +1%, ε₆ = −1.5% (x along a and y in the plane of a and b).", "A linear fit to the stresses all the same gives, in GPa, C₁₁ = 49.1, C₁₂ = 31.2, C₁₃ = 23.9, C₂₂ = 95.7, C₂₃ = 38.1, C₃₃ = 44.8, C₄₄ = −28.6, C₅₅ = −0.6, C₆₆ = −51.4 (atoms relaxed under strains of about 1%, x along a and y in the plane of a and b). By those the crystal would be mechanically unstable, but such a fit can't show that it is. These numbers may be far off, and don't count as results.", "That fit includes the lower structure's stress, so its numbers aren't this crystal's."]}, "run_times": {"this_property": ["r²SCAN relaxation in a fixed cell for the elastic constants, 6 runs (10 atoms, 5×5×5 k-mesh): from 9 s to 21 s (both of those: 6 steps) on 16 vCPUs, summing to 90 s."]}}